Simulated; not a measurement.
{"formula": "MgTi2O4", "space_group": "P1", "property": "orbital make-up of the electronic states", "method": {"name": "r²SCAN+U (U = 1.4 eV on Ti), with Löwdin's projections of the states", "program": "our DFT code", "known_error": "In our tests on eleven compounds of Cr to Ni, VASP's U, which acts on other orbitals than our DFT code's, gave the d states 1 to 9 points more of the valence edge, in one made the lowest empty state another band's, and moved the d states' centre up by up to 0.4 eV and the anion's p down by up to 0.6 in the five where those were compared, while another choice of orbitals often changes a share by 10 to 60% of itself."}, "notes": ["Our DFT code projects the states on free atoms' orbitals, made orthogonal by Löwdin's method, and our own script averages over energy, so counts and shares are approximate.", "A shell's centre is the mean energy of the middle 80% of its filled states, over all its element's atoms, and its marks are the means around their 10% and 90% points. Its count includes its share of the bonds, so a formally empty shell has one too.", "What a shell has below the lowest energy that is counted, as in the 2s bands of N, O and F, is left out, so its count can be short.", "Energies are from the valence-band top, and states are counted down to −12 eV. A shell may have gaps between its marks, so its centre is a mean and needn't be a level. Weight in a distant band can pull a mark far out, and the centre too.", "The U lowers the filled states of the shell that it acts on and raises the empty ones, so these figures depend on its size.", "The shares of the highest filled and the lowest empty state are means over any states that are degenerate with them. Those within 0.3 eV can differ, since a flatter band nearby can outweigh that state.", "The rest of the states lies in shells that aren't named, such as most elements' outer s, or in no orbital, as between the atoms. Most metals' empty p shells aren't projected on, so their neighbours' counts and shares take in part of that weight.", "The remaining notes are on the crystal's structure and ground state.", "r²SCAN+U can choose the wrong magnetic order, or give one to a crystal that really has none.", "A U can give moments to a compound with one d electron that really has none, as it does the metal SrVO₃, and VO₂, whose ions really pair.", "With a U, an order of the d orbitals can distort a crystal far more than it really does."], "caution": "The crystal's structure or ground state is in some doubt; see the notes after the results.", "values": {"filled_shells": {"Ti 3d": {"electrons_per_atom": 2.1, "centre_eV": -3.75, "lower_mark_eV": -6.9, "upper_mark_eV": -0.3}, "O 2p": {"electrons_per_atom": 5.1, "centre_eV": -5.33, "lower_mark_eV": -6.8, "upper_mark_eV": -4.0}}, "shares_within_0.3_eV_of_the_valence_band_top_percent": {"Ti 3d": 83, "O 2p": 15, "the rest": 2}, "shares_within_0.3_eV_of_the_conduction_band_bottom_percent": {"Ti 3d": 88, "O 2p": 9, "the rest": 2}, "shares_of_the_highest_filled_state_percent": {"Ti 3d": 80, "O 2p": 18, "the rest": 2}, "shares_of_the_lowest_empty_state_percent": {"Ti 3d": 89, "O 2p": 9, "the rest": 2}, "other_spins_edge_below_the_valence_band_top_eV": 3.42, "other_spins_edge_above_the_conduction_band_bottom_eV": 0.31, "top_and_bottom_have_opposite_spins": false}, "structure": {"cell": {"a": 6.029, "b": 6.053, "c": 14.862, "alpha": 89.86, "beta": 89.87, "gamma": 60.17}, "sites": [["Mg", "1a", 0, 0, 0], ["Mg", "1a", 0.0014, 0.9959, 0.754], ["Mg", "1a", 0.3348, 0.3259, 0.7114], ["Mg", "1a", 0.3392, 0.3273, 0.0853], ["Mg", "1a", 0.3438, 0.3231, 0.3349], ["Mg", "1a", 0.6748, 0.656, 0.4166], ["Ti", "1a", 0.0061, 0.4982, 0.8756], ["Ti", "1a", 0.0121, 0.9879, 0.3756], ["Ti", "1a", 0.171, 0.1587, 0.5437], ["Ti", "1a", 0.1707, 0.6582, 0.5425], ["Ti", "1a", 0.334, 0.8276, 0.2112], ["Ti", "1a", 0.4959, 0.4957, 0.875], ["Ti", "1a", 0.497, 0.0035, 0.8769], ["Ti", "1a", 0.6651, 0.6681, 0.0433], ["Ti", "1a", 0.671, 0.6558, 0.668], ["Ti", "1a", 0.6733, 0.155, 0.5423], ["Ti", "1a", 0.84, 0.3315, 0.2078], ["Ti", "1a", 0.8438, 0.8254, 0.21], ["O", "1a", 0.0129, 0.9755, 0.618], ["O", "1a", 0.02, 0.4804, 0.6237], ["O", "1a", 0.1637, 0.6757, 0.2922], ["O", "1a", 0.1682, 0.6398, 0.7966], ["O", "1a", 0.1742, 0.1394, 0.2876], ["O", "1a", 0.1872, 0.1657, 0.7991], ["O", "1a", 0.3139, 0.8395, 0.4588], ["O", "1a", 0.3324, 0.3383, 0.4687], ["O", "1a", 0.3331, 0.3315, 0.9538], ["O", "1a", 0.3572, 0.8091, 0.9548], ["O", "1a", 0.4852, 0.0115, 0.6234], ["O", "1a", 0.5062, 0.5147, 0.1326], ["O", "1a", 0.5066, 0.4671, 0.6204], ["O", "1a", 0.5176, 0.9657, 0.1258], ["O", "1a", 0.6448, 0.1888, 0.7981], ["O", "1a", 0.6643, 0.6689, 0.7972], ["O", "1a", 0.6794, 0.6671, 0.2838], ["O", "1a", 0.7071, 0.156, 0.2924], ["O", "1a", 0.8136, 0.8304, 0.9545], ["O", "1a", 0.8237, 0.3659, 0.9588], ["O", "1a", 0.8378, 0.8476, 0.4646], ["O", "1a", 0.86, 0.3023, 0.4643], ["O", "1a", 0.983, 0.4973, 0.1316], ["O", "1a", 0.9944, 0.9914, 0.1347]], "relaxed_in": "r²SCAN+U (U = 1.4 eV on Ti)", "starting_structure": "a calculated one from the Alexandria database"}, "ground_state": {"method": "r²SCAN+U", "program": "our DFT code", "energy_above_hull_meV_per_atom": 13, "magnetic_order": "ferromagnetic", "kind_of_order_is_decided_in_this_method": false}, "notes_on_the_results": {"notes": ["The remaining notes are on the crystal's structure and ground state.", "The crystal's relaxation began in space group P3m1 with 42 atoms in the primitive cell, and didn't keep that symmetry.", "The crystal lies 13 meV per atom above another structure of this formula, one from the Materials Project in space group P4_1.", "The magnetic order is undecided, since the runs disagree on how the lowest states rank.", "The magnetic order is in doubt, since the runs that ranked the orders may have filled the orbitals differently.", "The electrons with a U may settle in several states, and this is the lowest that a search found in this cell."]}, "run_times": {"this_property": ["Our DFT code, r²SCAN+U single point with density of states (42 atoms, 108 k-points, 484-point k-mesh for the density of states, spin-polarised): 27 min on 16 vCPUs (Intel Xeon)."]}}